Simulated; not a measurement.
{"formula": "InV2O5", "space_group": "Cmcm", "property": "magnetic ordering temperature, exchange couplings and magnons", "method": {"name": "r²SCAN linear response, with a classical Monte Carlo", "program": "The DFT code and UppASD 6.0.2"}, "notes": ["These values belong to the calculated collinear order, which may well not be the real one, and another order would have others.", "The spins are turned slightly, with all the electrons free to relax, and the energy is mapped on E = −Σ J e·e over pairs of unit vectors, so a positive J favours parallel spins.", "The response leaves out the U with which the crystal was relaxed.", "The Curie–Weiss temperature is much rougher than an ordering temperature, and can have the wrong sign where couplings compete.", "A coupling's neighbours are the number of such pairs that an atom of its first site has, on average.", "The remaining notes are on the crystal's structure and ground state.", "r²SCAN+U can choose the wrong magnetic order, or give one to a crystal that really has none.", "A U can give moments to a compound with one d electron that really has none, as it does the metal SrVO₃, and VO₂, whose ions really pair."], "caution": "Some of these results are doubtful; see the notes after them.", "structure": {"cell": {"a": 3.654, "b": 10.014, "c": 10.604}, "sites": [["In", "4c", 0, 0.1879, 0.25], ["V", "8f", 0, 0.132, 0.5573], ["O", "4c", 0, 0.7869, 0.25], ["O", "8f", 0, 0.0456, 0.1071], ["O", "8f", 0, 0.3161, 0.0589]], "relaxed_in": "r²SCAN+U (U = 1 eV on V)", "starting_structure": "a calculated one from the Alexandria database"}, "values": {"curie_temperature_K": 166, "mean_field_temperature_K": 343, "curie_weiss_temperature_K": 343, "model_keeps_the_order": true, "magnon_bandwidth_meV": 235, "spin_wave_stiffness_meV_Å2": 115, "exchange_stiffness_pJ_per_m": 1.4, "mean_spins_with_what_they_induce_μB": {"V": 1.5}, "chief_couplings": [{"pair": "V–V", "distance_Å": 2.91, "neighbours": 1, "J_meV": 28.7}, {"pair": "V–V", "distance_Å": 3.23, "neighbours": 2, "J_meV": 2.4}, {"pair": "V–V", "distance_Å": 3.65, "neighbours": 2, "J_meV": 28.0}, {"pair": "V–V", "distance_Å": 4.09, "neighbours": 1, "J_meV": 2.2}, {"pair": "V–V", "distance_Å": 4.67, "neighbours": 2, "J_meV": -2.0}, {"pair": "V–V", "distance_Å": 5.33, "neighbours": 4, "J_meV": 0.34}]}, "ground_state": {"method": "r²SCAN+U", "program": "dft", "energy_above_hull_meV_per_atom": 50, "magnetic_order": "ferromagnetic", "kind_of_order_is_decided_in_this_method": false}, "notes_on_the_results": {"notes": ["An oxide or a halide without a gap is often a false metal, whose couplings can be far from the real crystal's.", "In this calculation it is a metal.", "All of one atom's couplings add up to: V +88.6 meV. The model fades them out between 12 and 24 Å, and each sum is of the faded ones, though the chief couplings are given whole.", "In the model this order is stable against every small turn, so no spiral, canting or other order lies lower.", "The magnons are from linear spin-wave theory without anisotropy. Their stiffness is the geometric mean of three principal values that run from 35 to 450 meV Å². The higher magnons would be broadened by the electrons' spin flips.", "The response is on a k-mesh of 675 points, with a smearing of 0.1 eV.", "A metal's distant couplings converge slowly. In our test on 142 metals of up to 16 atoms, by the force theorem, a k-mesh 1.5 times as fine, with the couplings faded out by 36 Å, changed the mean-field temperature by a median 1%. It changed those stiffnesses and magnon speeds that we would give as values by a median 3%, and one in ten by over 14%, and it reversed the order's stability against small turns in 9 of the metals.", "The remaining notes are on the crystal's structure and ground state.", "The magnetic order is undecided, since the lowest states are too close to rank with confidence.", "The crystal comes out as a metal with its U, which suits insulators: a U favours moments, and an order of charges or orbitals that would open a gap can be missed."]}, "run_times": {"this_property": ["r²SCAN single point (16 atoms, 80 k-points, spin-polarised, light settings): 23 s on 4 vCPUs (AMD EPYC).", "r²SCAN single point with exchange couplings (16 atoms, 675 k-points, spin-polarised): 9.2 min on 16 vCPUs (Intel Xeon).", "UppASD, classical Heisenberg Monte Carlo temperature scan with the model's ground state and spin waves (4 spins and 2,420 couplings per cell, supercells of some thousands of spins): 9.0 min on 2 vCPUs (AMD EPYC).", "Together these used 2.8 vCPU-hours."]}}